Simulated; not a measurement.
{"formula": "HgTe", "space_group": "P3_221", "property": "point defect", "of": {"defect": "In on Hg's site"}, "method": {"name": "HSE06 supercell at one k-point, with the atoms held where r²SCAN+rVV10 left them after a search in PBEsol, and corrected for its size", "program": "VASP 6.6.1, with our DFT code for the band gap and the permittivities, and pydefect 0.10.1 for the correction", "known_error": "Twenty donors' levels were 0.13 eV from measured ones on average, but the eight deeper than 0.1 eV were 0.3 off and the worst 1.2."}, "notes": ["Charges from +1 to −1 were calculated, in a supercell of 54 atoms whose images lie 13.0 Å apart. There, at one mean-value k-point, away from Γ, VASP relaxed nine defect structures with PBEsol, and then, with r²SCAN+rVV10, the best at each charge that the defect held. A relaxation stops, often at its first step in the second functional, once it is predicted to gain under 4 meV more in the first or 8 meV in the second, and that gain is counted. One that runs out of steps may have up to 50 meV left. The size correction (after Kumagai and Oba) uses a static permittivity of 28 to 42 by axis.", "Only the nearest neighbours are listed, so longer bonds may be left out.", "A shallow level's depth isn't the hybrid's own, since the model takes its mass and permittivity from the study in r²SCAN.", "The remaining notes are on the crystal's structure and ground state.", "Without spin–orbit coupling, a narrow gap in r²SCAN+rVV10 of a compound of Sb, Te, Hg or Tl can be too wide as well as too narrow."], "values": {"host_band_gap_eV": 0.95, "stable_charges": [1, 0], "transition_levels": [{"charges": "+1/0", "above_valence_band_eV": 0.95, "below_conduction_band_eV": 0.0, "kind": "shallow donor"}]}, "structure": {"cell": {"a": 4.558, "c": 10.284}, "sites": [["Hg", "3a", 0.3374, 0, "2/3"], ["Te", "3b", 0.4695, 0, "1/6"]], "relaxed_in": "r²SCAN+rVV10", "starting_structure": "a calculated one from the Materials Project"}, "ground_state": {"method": "r²SCAN+rVV10", "program": "our DFT code", "energy_above_hull_meV_per_atom": 9, "magnetic_order": "none"}, "notes_on_the_results": {"notes": ["VASP then ran HSE06 on three of the defect's structures and on the perfect cell, with the atoms held. Those are the states that were stable in r²SCAN or might become so, and the hybrid hasn't tested any other charge. The valence-band top is the perfect cell's highest level, moved by r²SCAN's step from its k-point to the true top, and the gap of 1.0 eV is HSE06's by our DFT code. These values leave out spin–orbit coupling, which narrows the ground state's gap by 0.04 eV.", "As the Fermi level rises through the gap, the defect's charge goes from +1 to 0. (+1/0) is shallow: no deeper state of its electron was found, and a hydrogen-like model with a calculated band mass of 0.34 free-electron masses binds it by under 0.01 eV. No negative state was found to be stable in the gap (though the crossing (+1/−1) lies only 0.08 eV inside the conduction band).", "Counting from the valence-band top, the study from r²SCAN+rVV10's energies, in the same gap, has (+1/−1) at 0.92 eV.", "At a charge of +1, it has 4 Te at 2.81 to 2.91 Å, where Hg had 4 Te at 2.73 to 3.19 Å, and lies 0.4 Å off the site.", "The remaining notes are on the crystal's structure and ground state.", "The crystal lies 9 meV per atom above another structure of this formula, a measured one (COD 1537778) in space group F-43m."]}, "run_times": {"this_property": ["Our DFT code, r²SCAN single point, 2 runs (6 atoms): 9 s (75 k-points) and 18 s (243 k-points) on 4 vCPUs (Intel Xeon Platinum 8488C).", "Our DFT code, r²SCAN single point with band energies, 3 runs (6 atoms, 144 k-points): from 12 s (bands at 18 k-points) to 29 s (bands at 113 k-points) on 4 vCPUs, summing to 59 s.", "Our DFT code, HSE06 single point with band energies (6 atoms, 108 k-points, bands at 4 k-points): 56 s on 16 vCPUs (AMD EPYC).", "Our DFT code, r²SCAN DFPT Γ-point phonons, permittivity and Born charges with their ground state (6 atoms, 144 k-points, 576-point k-mesh for the density and further k-points of its own for the field's response): 76 s on 16 vCPUs (AMD EPYC).", "pydefect, finite-size charge corrections, 10 runs: 2 to 3 s each on 4 vCPUs (AMD EPYC), summing to 23 s.", "Its runs, timed or not, include those on the perfect crystal, and the semilocal search for the defect's structures."]}}